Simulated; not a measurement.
{"formula": "Yb3SbIBr2", "space_group": "P4/mmm", "property": "plasma frequency and Fermi velocity", "method": {"name": "r²SCAN+rVV10", "program": "The DFT code and BoltzTraP2 26.3.1", "known_error": "In our tests on 28 metals, its plasma frequencies missed the measured ones by 13% in the median and were mostly too high, most of all in the magnets Fe and FeSn, at 1.7 and 2.6 times the measured."}, "notes": ["BoltzTraP2 interpolated the bands from 1496 irreducible k-points. The sums over the Fermi surface are at 300 K, without spin–orbit coupling. The plasma frequency is Drude's, unscreened. All electrons are taken to have one mean free path λ, which isn't calculated. Correlations that make electrons heavier are left out.", "r²SCAN+rVV10 puts ytterbium's filled 4f states too high, so the real crystal may be a semiconductor, with no Fermi surface.", "The remaining notes are on the crystal's structure and ground state.", "r²SCAN binds trivalent Yb too weakly, by about 0.6 eV for each Yb atom beyond its usual error, and divalent YbCl₂ by 0.4, in our tests against measurement."], "caution": "Some of these results are doubtful; see the notes after them.", "values": {"plasma_frequency_eV": 0.46, "rms_fermi_velocity_1e5_m_per_s": 2.01, "resistivity_times_mean_free_path_1e-16_ohm_m2": 585, "lowest_plasma_frequency_eV": 0.3, "highest_plasma_frequency_eV": 0.53, "resistivity_times_mean_free_path_along_best_axis_1e-16_ohm_m2": 487, "resistivity_times_mean_free_path_along_worst_axis_1e-16_ohm_m2": 980}, "structure": {"cell": {"a": 6.124, "c": 5.974}, "sites": [["Yb", "1a", 0, 0, 0], ["Yb", "2e", 0, 0.5, 0.5], ["Sb", "1b", 0, 0, 0.5], ["I", "1d", 0.5, 0.5, 0.5], ["Br", "2f", 0, 0.5, 0]], "relaxed_in": "r²SCAN+rVV10", "starting_structure": "a calculated one from the Open Quantum Materials Database"}, "ground_state": {"method": "r²SCAN+rVV10", "program": "dft", "energy_above_hull_meV_per_atom": 27, "magnetic_order": "none"}, "notes_on_the_results": {"notes": ["The plasma frequency is 0.53 eV in the ab plane and 0.30 along c, with a root mean square of 0.46. On their own k-mesh, these sums have 0.065 states per eV and atom at the Fermi level.", "The resistivity times λ is 487 × 10⁻¹⁶ Ω m² in the ab plane and 980 along c, with a harmonic mean of 585.", "In this method it has few carriers, whose number rests on a slight overlap of the bands, so these figures are only rough.", "The remaining notes are on the crystal's structure and ground state.", "r²SCAN puts ytterbium's filled 4f states too high, which often closes a gap. In that functional the crystal's electrons nearly fill whole bands, so the real one may well be a semiconductor.", "Spin–orbit coupling takes the ground state's density of states at the Fermi level from 0.10 to 5.33 per eV per atom. So large a change may come from a sharp peak, and is then unreliable."]}, "run_times": {"this_property": ["r²SCAN+rVV10 single point with band energies (7 atoms, 200 k-points, bands at 45 k-points): 14 s on 4 vCPUs (Intel Xeon).", "r²SCAN+rVV10 single point with band energies, 9 runs (7 atoms, 200 k-points): from 7 s (bands at 100 k-points) to 28 s (bands at 748 k-points) on 16 vCPUs, summing to 2.4 min.", "BoltzTraP2, band interpolation and Boltzmann transport, 5 runs (7 atoms, 24 bands): from 7 s (45 irreducible k-points) to 24 s (1,496 irreducible k-points) on 4 vCPUs (AMD EPYC), summing to 57 s.", "Together these used 42 vCPU-minutes."]}}